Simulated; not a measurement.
{"material": "amorphous SiO₂/largely crystalline HfO₂ with an oxide layer of 75% Nb and 25% Dy", "family": "dipole layers between amorphous silica and largely crystalline hafnia", "design": {"dopant": "Dy", "codopant": "Nb", "share": 75}, "added_cations_1e14_per_cm2": {"Dy": 1.81, "Nb": 5.44}, "method": "Learned potentials made this structure. NEP89 quenched the two films, and PET-MAD relaxed them, and then, with every mass set to 25 u, melted the middle of the stack at 5000 K, held it at 3200 K for 4.5 ps, cooled it to 1400 K in 9 ps and then to 100 K, and relaxed it. r²SCAN in our DFT code at 500 eV (PAW, Γ point, dipole correction) then relaxed it for up to 12 steps, towards 0.12 eV/Å. Atoms tagged 0 stayed where the potentials put them, and those tagged 2 moved as one body. The undoped stacks' and crystalline oxides' values were calculated beforehand in our DFT code, with the same PAW files. A threshold shift is the vacuum step of a blank, which is the same stack with a layer of HfO₂, less this stack's. The learned potential is poor for open 4f shells, so it melted Y in place of Dy, and only the DFT relaxation tells the two apart. There Dy is trivalent, with its 4f electrons held in the core, so their levels are left out of the gap.", "check_against_measurements": "This method missed its check: for six elements, differences between mean shifts were 0.32 V off, where 0.25 was allowed and predicting no change gives 0.44. That supports a large change's direction, and not its size. The other quantities are unchecked. Measured with Dy alone, in other stacks: about −0.25 V from a 1 nm cap, of which an unknown share reached the interface (Van Elshocht et al., Journal of Vacuum Science and Technology B 27, 209, 2009). No measured shift was compared for Nb.", "limits": "There is no silicon channel, gate metal or fixed charge, and the layer was put at the interface by hand. The potentials have no explicit long-range electrostatics. PET-MAD's energies favour large dipoles more than r²SCAN's do, so it probably exaggerates differences between layers. The slab's free faces can set its gap. The melt's height is fixed by an assumed volume for each oxide, which the added thickness mostly repeats.", "note": "This is one small glass. Its step scatters from glass to glass by 0.6 to 1.2 V, depending on the layer, so only the mean of many is a prediction. A state's shares are as our DFT code divides it among the atoms, and another division would give other shares.", "caution": "Some of these results are doubtful; see the notes after them.", "zero_of_the_shifts": "The blank only adds HfO₂ to HfO₂, which should shift nothing, yet its vacuum step lies 0.26 ± 0.05 V from that of the stack with no layer, for an unknown cause. So the zero of these shifts is unsure by about that much, and those from the blank were mostly more negative than the measured ones. This layer's mean shift is negative from the blank and positive from the stack with no layer, so the calculation doesn't show which way it moves a threshold.", "threshold_shift_of_all_cells_V": {"mean": -0.151, "standard_error": 0.07, "cells": 128, "mean_from_the_stack_with_no_layer": 0.113}, "r2SCAN": {"vacuum_step_hafnia_less_silica_eV": -1.334, "slab_gap_eV": 3.167, "highest_filled_state_shares": {"Si": 0.0, "O": 0.96, "Hf": 0.02, "Nb": 0.02, "Dy": 0.0}, "lowest_empty_state_shares": {"Si": 0.0, "O": 0.29, "Hf": 0.02, "Nb": 0.68, "Dy": 0.01}, "threshold_shift_V": -0.583, "largest_force_left_eV_per_angstrom": 0.101, "dopants": {"Dy": {"effective_coordination_number": 4.9, "oxygen_bond_angstrom": 2.265, "share_of_its_oxygens_on_Si": 0.18, "share_of_its_oxygens_on_Hf": 0.45}, "Nb": {"effective_coordination_number": 4.54, "oxygen_bond_angstrom": 1.924, "share_of_its_oxygens_on_Si": 0.04, "share_of_its_oxygens_on_Hf": 0.64}}, "Si_O_Si_bridges": 47, "oxygens_on_one_Si": 2, "O_O_bonds": 0}, "structure_from_the_learned_potentials": {"cell_angstrom": [10.5, 10.5, 29.0], "elements": "Si Si O O Si O Si O O O O O Si O O O Si O O O O Si O O Si O O O O O Si O O O O O O Si O O Si O O O Si O O O O O O Si O Si O O O Si O Si Si O Si Si Si Si Si O Si O Si O O O O Hf O Hf O O Hf O O Hf Hf Hf O Hf Hf O Hf O O O O O O O O Hf Hf O O O Hf Hf O Hf O O O O O Hf O O Hf Hf O O O Hf O O O O O Hf O O O Hf Hf O O O O Hf Hf Hf O O O O O O O O Nb Nb O O O O Nb O Nb O Nb O O O O O Nb O Dy O O Dy", "tags": "11101100101010010100111100111001100011101110011100100000011110100000011022212222111112112111122221212221221222112112221111211121112221221121212111111111111111111111111111", "positions_angstrom": [[9.844, 6.781, 11.215], [0.536, 3.99, 11.289], [9.686, 7.468, 9.734], [8.092, 8.083, 7.503], [0.149, 2.617, 8.796], [8.395, 6.034, 11.3], [3.524, 4.917, 7.528], [3.116, 3.634, 6.584], [1.898, 9.137, 10.035], [4.098, 6.416, 5.036], [4.53, 3.582, 11.333], [0.769, 2.7, 5.607], [1.326, 9.029, 11.564], [2.774, 8.664, 6.006], [2.64, 6.227, 7.169], [7.654, 1.242, 9.416], [5.498, 5.743, 5.669], [0.103, 3.937, 9.733], [1.29, 6.825, 5.081], [4.812, 10.078, 5.6], [4.49, 8.688, 9.871], [3.369, 4.595, 10.765], [0.302, 5.536, 11.704], [3.557, 0.552, 10.712], [6.309, 0.128, 5.795], [5.06, 5.32, 7.175], [5.154, 7.835, 12.246], [3.421, 6.049, 11.445], [3.391, 4.663, 9.146], [6.863, 2.955, 7.238], [2.055, 2.389, 6.563], [5.364, 2.31, 9.162], [8.206, 6.962, 14.382], [10.346, 6.828, 7.422], [1.585, 2.335, 8.122], [8.13, 5.674, 8.516], [1.615, 2.315, 18.153], [7.367, 0.592, 10.898], [7.59, 2.16, 15.171], [6.619, 6.899, 5.613], [10.257, 1.154, 11.397], [10.401, 1.347, 9.78], [6.383, 6.974, 10.066], [3.594, 10.123, 8.036], [2.75, 7.057, 5.775], [6.36, 1.752, 11.532], [6.805, 4.228, 10.301], [6.752, 9.586, 10.91], [6.418, 1.572, 5.035], [9.166, 7.465, 5.181], [8.772, 0.577, 11.706], [3.431, 10.082, 6.429], [10.021, 4.987, 5.67], [7.791, 7.989, 5.895], [2.642, 0.963, 6.065], [6.151, 4.342, 5.061], [6.517, 0.387, 7.38], [3.682, 7.211, 12.575], [0.034, 8.081, 11.913], [3.369, 9.855, 9.658], [5.817, 2.974, 10.578], [9.66, 3.036, 7.591], [7.4, 5.707, 10.034], [9.029, 7.041, 8.342], [10.364, 6.546, 5.811], [6.956, 3.012, 5.605], [6.589, 1.735, 8.265], [8.534, 3.008, 5.208], [9.867, 3.431, 6.016], [0.874, 0.088, 11.981], [5.735, 8.294, 10.789], [7.341, 9.453, 5.342], [6.042, 7.487, 23.958], [8.434, 9.236, 21.951], [3.234, 0.486, 23.906], [5.466, 0.507, 18.656], [5.713, 2.237, 22.147], [9.851, 0.483, 22.437], [6.042, 0.487, 23.959], [3.185, 9.237, 21.949], [0.249, 7.216, 18.568], [7.079, 3.876, 20.056], [4.889, 7.658, 16.242], [2.888, 2.275, 19.879], [0.218, 3.968, 18.63], [7.186, 9.236, 23.536], [4.916, 2.703, 14.047], [8.183, 2.18, 19.851], [4.6, 7.486, 22.432], [2.696, 9.622, 15.493], [0.307, 0.564, 18.633], [3.996, 6.124, 17.997], [5.647, 4.053, 16.559], [5.713, 5.736, 22.146], [3.184, 2.238, 21.949], [0.792, 0.483, 23.962], [3.184, 5.74, 21.95], [9.111, 9.93, 18.067], [8.482, 3.987, 23.911], [8.003, 5.759, 19.89], [1.938, 5.734, 23.537], [6.042, 3.988, 23.96], [0.463, 9.235, 22.149], [4.348, 7.487, 20.198], [7.187, 5.736, 23.537], [1.937, 2.234, 23.537], [1.793, 7.474, 19.993], [7.187, 2.235, 23.537], [0.792, 3.984, 23.965], [3.233, 3.986, 23.905], [7.14, 9.545, 15.534], [1.825, 0.465, 19.972], [8.434, 2.237, 21.952], [5.624, 3.804, 18.593], [1.762, 3.966, 20.073], [3.234, 7.487, 23.908], [9.85, 7.484, 22.437], [4.601, 3.987, 22.433], [4.299, 0.466, 20.317], [9.583, 3.876, 20.328], [4.23, 2.254, 18.412], [2.942, 5.766, 19.782], [0.462, 5.734, 22.15], [6.99, 0.51, 20.136], [2.108, 2.049, 14.484], [9.543, 7.602, 20.171], [0.462, 2.235, 22.152], [2.939, 9.168, 19.81], [4.302, 4.08, 20.217], [1.425, 5.615, 18.313], [0.794, 7.484, 23.962], [1.939, 9.233, 23.536], [9.85, 3.984, 22.438], [7.033, 7.589, 19.941], [8.483, 7.487, 23.911], [8.483, 0.485, 23.909], [6.795, 2.12, 18.202], [8.109, 9.333, 19.779], [4.602, 0.488, 22.434], [4.891, 9.614, 15.441], [5.712, 9.237, 22.146], [9.59, 0.489, 20.332], [8.434, 5.738, 21.952], [7.267, 7.25, 17.129], [6.283, 5.715, 18.741], [9.52, 2.198, 18.301], [3.694, 6.547, 14.063], [2.932, 4.364, 16.038], [3.472, 6.265, 15.993], [5.841, 2.491, 15.565], [10.422, 2.667, 12.038], [10.132, 7.685, 16.713], [2.018, 7.251, 16.153], [6.554, 9.324, 18.327], [5.69, 7.517, 18.286], [0.257, 3.636, 16.343], [1.011, 9.218, 16.111], [1.245, 9.161, 18.144], [8.353, 7.989, 15.743], [9.885, 9.463, 15.066], [0.574, 0.626, 16.532], [9.378, 5.594, 18.441], [2.534, 8.387, 12.474], [4.682, 10.338, 13.714], [1.824, 2.806, 16.11], [5.179, 0.83, 16.442], [8.756, 0.629, 16.12], [2.134, 3.741, 11.388], [4.147, 9.304, 18.236], [3.617, 1.409, 12.757]]}, "structure_after_r2SCAN": {"cell_angstrom": [10.5, 10.5, 29.0], "elements": "Si Si O O Si O Si O O O O O Si O O O Si O O O O Si O O Si O O O O O Si O O O O O O Si O O Si O O O Si O O O O O O Si O Si O O O Si O Si Si O Si Si Si Si Si O Si O Si O O O O Hf O Hf O O Hf O O Hf Hf Hf O Hf Hf O Hf O O O O O O O O Hf Hf O O O Hf Hf O Hf O O O O O Hf O O Hf Hf O O O Hf O O O O O Hf O O O Hf Hf O O O O Hf Hf Hf O O O O O O O O Nb Nb O O O O Nb O Nb O Nb O O O O O Nb O Dy O O Dy", "tags": "11101100101010010100111100111001100011101110011100100000011110100000011022212222111112112111122221212221221222112112221111211121112221221121212111111111111111111111111111", "positions_angstrom": [[9.791, 6.83, 11.237], [0.505, 4.037, 11.286], [9.667, 7.484, 9.738], [8.092, 8.083, 7.503], [0.154, 2.637, 8.792], [8.339, 6.085, 11.293], [3.524, 4.917, 7.528], [3.116, 3.634, 6.584], [1.852, 9.18, 9.98], [4.098, 6.416, 5.036], [4.478, 3.588, 11.258], [0.769, 2.7, 5.607], [1.307, 9.078, 11.511], [2.774, 8.664, 6.006], [2.64, 6.227, 7.169], [7.671, 1.284, 9.404], [5.498, 5.743, 5.669], [0.121, 3.966, 9.72], [1.29, 6.825, 5.081], [4.812, 10.078, 5.6], [4.452, 8.766, 9.901], [3.344, 4.638, 10.72], [0.234, 5.569, 11.716], [3.456, 0.669, 10.603], [6.309, 0.128, 5.795], [5.06, 5.32, 7.175], [5.191, 7.89, 12.192], [3.438, 6.122, 11.308], [3.353, 4.644, 9.114], [6.863, 2.955, 7.238], [2.055, 2.389, 6.563], [5.356, 2.317, 9.138], [8.249, 7.508, 13.927], [10.346, 6.828, 7.422], [1.585, 2.335, 8.122], [8.13, 5.674, 8.516], [1.534, 2.814, 17.792], [7.361, 0.653, 10.887], [7.56, 2.695, 14.807], [6.619, 6.899, 5.613], [10.24, 1.192, 11.382], [10.384, 1.373, 9.771], [6.379, 7.056, 9.988], [3.594, 10.123, 8.036], [2.75, 7.057, 5.775], [6.363, 1.824, 11.5], [6.739, 4.302, 10.275], [6.764, 9.648, 10.856], [6.418, 1.572, 5.035], [9.166, 7.465, 5.181], [8.756, 0.631, 11.707], [3.431, 10.082, 6.429], [10.021, 4.987, 5.67], [7.791, 7.989, 5.895], [2.642, 0.963, 6.065], [6.151, 4.342, 5.061], [6.517, 0.387, 7.38], [3.704, 7.285, 12.43], [0.027, 8.129, 11.897], [3.32, 9.91, 9.635], [5.802, 3.02, 10.536], [9.66, 3.036, 7.591], [7.368, 5.763, 10.01], [9.029, 7.041, 8.342], [10.364, 6.546, 5.811], [6.956, 3.012, 5.605], [6.589, 1.735, 8.265], [8.534, 3.008, 5.208], [9.867, 3.431, 6.016], [0.86, 0.129, 11.951], [5.748, 8.368, 10.737], [7.341, 9.453, 5.342], [6.003, 8.022, 23.528], [8.395, 9.771, 21.521], [3.195, 1.021, 23.476], [5.423, 1.04, 18.23], [5.674, 2.772, 21.717], [9.812, 1.018, 22.006], [6.002, 1.022, 23.528], [3.146, 9.773, 21.519], [0.228, 7.744, 18.136], [7.02, 4.412, 19.643], [4.845, 8.064, 15.927], [2.843, 2.79, 19.459], [0.172, 4.492, 18.187], [7.147, 9.771, 23.106], [4.817, 3.014, 13.821], [8.121, 2.724, 19.412], [4.561, 8.022, 22.002], [2.684, 10.143, 15.068], [0.273, 1.068, 18.237], [4.023, 6.474, 17.69], [5.546, 4.636, 16.151], [5.674, 6.271, 21.716], [3.145, 2.773, 21.519], [0.753, 1.018, 23.532], [3.145, 6.275, 21.519], [9.097, 10.4, 17.636], [8.443, 4.523, 23.48], [8.01, 6.276, 19.465], [1.898, 6.269, 23.106], [6.002, 4.523, 23.53], [0.423, 9.77, 21.718], [4.321, 8.027, 19.767], [7.148, 6.271, 23.107], [1.898, 2.769, 23.106], [1.762, 8.002, 19.557], [7.147, 2.771, 23.107], [0.753, 4.52, 23.534], [3.194, 4.522, 23.475], [7.178, 10.077, 15.124], [1.788, 0.969, 19.567], [8.395, 2.773, 21.522], [5.545, 4.386, 18.185], [1.703, 4.485, 19.661], [3.195, 8.022, 23.478], [9.811, 8.019, 22.007], [4.562, 4.523, 22.002], [4.258, 0.989, 19.888], [9.528, 4.419, 19.879], [4.179, 2.788, 17.993], [2.871, 6.267, 19.401], [0.423, 6.27, 21.72], [6.956, 1.05, 19.678], [1.986, 2.47, 14.078], [9.524, 8.128, 19.74], [0.422, 2.77, 21.722], [2.927, 9.687, 19.377], [4.25, 4.607, 19.82], [1.397, 6.136, 17.884], [0.755, 8.019, 23.531], [1.9, 9.768, 23.106], [9.811, 4.519, 22.007], [7.022, 8.102, 19.54], [8.444, 8.022, 23.481], [8.444, 1.02, 23.479], [6.718, 2.695, 17.743], [8.077, 9.852, 19.356], [4.562, 1.023, 22.004], [4.979, 10.02, 15.136], [5.673, 9.772, 21.716], [9.544, 1.014, 19.903], [8.395, 6.274, 21.522], [7.281, 7.821, 16.685], [6.358, 6.243, 18.268], [9.452, 2.688, 17.869], [3.718, 6.584, 13.882], [2.788, 4.714, 15.816], [3.406, 6.586, 15.763], [5.828, 2.995, 15.284], [10.386, 2.708, 12.017], [10.16, 8.161, 16.252], [2.049, 7.742, 15.779], [6.515, 9.833, 17.923], [5.708, 8.018, 17.856], [0.131, 4.062, 15.92], [1.04, 9.701, 15.694], [1.236, 9.684, 17.714], [8.405, 8.52, 15.302], [9.9, 10.001, 14.668], [0.585, 1.158, 16.131], [9.36, 6.13, 17.996], [2.546, 8.441, 12.379], [4.728, 10.588, 13.384], [1.669, 3.168, 15.718], [5.175, 1.286, 16.076], [8.769, 1.175, 15.716], [2.108, 3.823, 11.387], [4.103, 9.851, 17.78], [3.524, 1.653, 12.571]]}, "notes_on_the_results": {"known_limit": "Where our DFT code holds a lanthanide's 4f shell in the core, it uses pslibrary's PAW files with an added f projector. That projector was set by agreement with VASP, so a repeat in VASP isn't wholly independent. "}, "run_times": ["melt and quench of 2 cells with the learned potential PET-MAD, 64 runs (170 atoms): 2,602 to 6,623 s each on 4 vCPUs (AMD EPYC, Intel Xeon).", "r²SCAN relaxation in our DFT code, 128 runs (170 atoms): 112 to 731 s each on 16 vCPUs (AMD EPYC, Intel Xeon).", "HSE06 single point in our DFT code, 4 runs (170 atoms): 587 to 910 s each on 16 vCPUs (AMD EPYC, Intel Xeon)."]}